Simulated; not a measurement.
{"formula": "TlPbNpBr6", "space_group": "P-31c", "property": "magnetic ground state among collinear orders", "method": {"name": "r²SCAN+U (U = 1 eV on Np)", "program": "dft", "known_error": "Our tests don't give its error for the magnetic order of a compound of Np or Pu, and it can choose the wrong order, or give one to a crystal that really has none."}, "notes": ["The moments are spins alone, and a site's is that within a sphere whose radius is about 0.4 of its atom's shortest bond.", "The values with spin–orbit coupling rest on a further run, with no atom moved and the spins started along c. All the others leave it out. A small change in an actinide's spin doesn't show that the coupling matters little.", "The moments on neptunium are the spins alone, without the orbital moment, which opposes the spin and is usually as large or larger. The real moments on neptunium, and their order, may be quite different, or they may vanish.", "This is the lowest state found from six collinear starts.", "With spin–orbit coupling a gap in r²SCAN+U is usually too narrow, so it needn't be nearer the real one than the gap without."], "caution": "Some of these results are doubtful; see the notes after them.", "structure": {"cell": {"a": 7.762, "c": 13.777}, "sites": [["Tl", "2b", 0, 0, 0], ["Pb", "2c", "1/3", "2/3", 0.25], ["Np", "2d", "2/3", "1/3", 0.25], ["Br", "12i", 0.0111, 0.3673, 0.631]], "relaxed_in": "r²SCAN+U (U = 1 eV on Np)", "starting_structure": "a calculated one from the Alexandria database"}, "values": {"magnetic_order": "ferromagnetic", "kind_of_order_is_decided_in_this_method": false, "net_moment_μB_per_formula_unit": 4.0, "magnetisation_T": 0.13, "site_moments_μB": {"Np": 3.78}, "with_spin_orbit": {"sizes_of_spin_moments_μB": {"Np": 3.65}, "net_spin_moment_μB_per_formula_unit": 3.88}, "without_it_on_the_same_k_points": {"sizes_of_spin_moments_μB": {"Np": 3.78}, "net_spin_moment_μB_per_formula_unit": 4.0}}, "ground_state": {"method": "r²SCAN+U", "program": "dft", "energy_above_hull_meV_per_atom": 38}, "notes_on_the_results": {"notes": ["The magnetic order is undecided, since the lowest states are too close to rank with confidence. One of them has opposed spins and no net moment, and the values are for another. The spins lie 7.8 Å or more apart and hardly couple, so they would be paramagnetic at all but the lowest temperatures.", "The electrons with a U may settle in several states, and this is the lowest that a search found in this cell."]}}